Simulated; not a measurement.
{"formula": "Ca6Pt2Au", "space_group": "Immm", "property": "relaxed structure and formation energy", "method": {"name": "r²SCAN", "program": "our DFT code", "known_error": "On alloys and other crystals with few anions or none in our tests, it missed measured formation enthalpies by 0.05 eV per atom and volumes by 1.5% on average. Its competing phases and elements may have used any of our builds. Put on one zero, their energies agreed within 0.13 meV per atom in nine of ten, but about one magnetic run in fifty ended in another state."}, "notes": ["A learned potential took the relaxation's first steps, and DFT finished it. No distortion of lower symmetry was looked for, except any that an order of spins or orbitals brings, so the crystal may be unstable against one.", "The values with spin–orbit coupling rest on a further run, with no atom moved. All the others leave it out. In our tests on six compounds, our DFT code and VASP differed by 0.01 eV per atom on average in the coupling's effect on the formation energy.", "The hull is built from a list of measured and predicted phases of these elements, in the same method. Most of those were relaxed by a learned potential and then loosely by DFT, which in a few left the potential's cell as it was.", "In our tests the cohesive energies of 22 transition metals missed by 0.4 eV per atom on average, and a compound carries its elements' errors in proportion.", "The states at the Fermi level are averaged over about 0.1 eV.", "A label such as Ca1 counts that element's sites, in the structure's order.", "The formation energy is relative to fcc Ca, fcc Pt and fcc Au.", "Our list of phases has no other structure of this formula, so none was compared."], "values": {"formation_energy_eV_per_atom": -0.735, "energy_above_hull_meV_per_atom": 38, "cohesive_energy_eV_per_atom": 3.77, "band_gap_eV": 0.0, "states_at_fermi_level_per_eV_per_atom": 0.35, "unenhanced_sommerfeld_coefficient_mJ_per_K2_per_mol_of_atoms": 0.84, "density_g_per_cm3": 5.3, "volume_Å3_per_atom": 28.81, "magnetic_order": "none", "formation_energy_with_spin_orbit_eV_per_atom": -0.72, "band_gap_with_spin_orbit_eV": 0.0, "states_at_fermi_level_with_spin_orbit_per_eV_per_atom": 0.4, "dimensions_of_bonding": 3, "is_polar": false, "nearest_neighbours_Å": {"Ca–Pt": 3.0, "Ca–Au": 3.07}, "neighbours": {"Ca1": "2 Pt at 3.00 Å, 2 Au at 3.07 Å and 6 Ca (1 at 3.40, 4 at 3.54 and 1 at 3.62 Å)", "Ca2": "3 Pt (1 at 3.01 and 2 at 3.03 Å), 1 Au at 3.09 Å and 6 Ca at 3.44 to 3.57 Å", "Pt": "8 Ca (2 at 3.00, 2 at 3.01 and 4 at 3.03 Å) [cube]", "Au": "8 Ca (4 at 3.07 and 4 at 3.09 Å) [cube]"}, "lowest_mixture_of_other_formulas": [{"formula": "Ca7Pt3", "space_group": "Pnma", "share_of_atoms": 0.635, "formation_energy_eV_per_atom": -0.769, "structure_is_by_analogy": true}, {"formula": "Ca3Au2", "space_group": "R-3", "share_of_atoms": 0.238, "formation_energy_eV_per_atom": -0.747, "structure_is_by_analogy": true}, {"formula": "Ca5Pt2Au", "space_group": "I4/mcm", "share_of_atoms": 0.127, "formation_energy_eV_per_atom": -0.838, "structure_is_from": "Alexandria"}], "energy_above_that_mixture_meV_per_atom": 38}, "structure": {"cell": {"a": 4.966, "b": 7.028, "c": 14.856}, "sites": [["Ca", "4g", 0, 0.2422, 0], ["Ca", "8l", 0, 0.2541, 0.33], ["Pt", "4i", 0, 0, 0.1666], ["Au", "2c", 0.5, 0.5, 0]], "relaxed_in": "r²SCAN", "before_relaxation": {"source": "a calculated one from the Alexandria database", "space_group": "Immm", "cell": {"a": 4.986, "b": 7.074, "c": 14.979}, "sites": [["Ca", "4g", 0, 0.2412, 0], ["Ca", "8l", 0, 0.2542, 0.3298], ["Pt", "4i", 0, 0, 0.1665], ["Au", "2c", 0.5, 0.5, 0]]}}, "notes_on_the_results": {"notes": ["No lower state came from starting with parallel spins."]}, "run_times": {"relaxation_and_ground_state": ["The learned potential PET-MAD, first guess at the structure, which DFT may not use (9 atoms): 13 s on 4 vCPUs (AMD EPYC).", "Our DFT code, r²SCAN single point, 5 runs (9 atoms): from 12 s (135 k-points, light settings) to 34 s (360 k-points) on 4 vCPUs, summing to 97 s.", "Our DFT code, r²SCAN relaxation (9 atoms, 144 k-points, 4 steps): 9 s on 16 vCPUs (AMD EPYC).", "Our DFT code, r²SCAN single point with band energies (9 atoms, 200 k-points, bands at 162 k-points): 15 s on 16 vCPUs (AMD EPYC).", "Our DFT code, r²SCAN single point with density of states (9 atoms, 72 k-points, 576-point k-mesh for the density of states): 8 s on 16 vCPUs (AMD EPYC).", "Our DFT code, r²SCAN+SOC single point with density of states (9 atoms, 72 k-points, 576-point k-mesh for the density of states): 24 s on 16 vCPUs (AMD EPYC).", "Together these used 22 vCPU-minutes."]}}